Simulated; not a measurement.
{"series": "A molecule parts over two of the surface's atoms (the etchant: HX; the proton's relay: none; the surface: bare GaP(110); the earlier steps: 1 × HX on one P; the atoms to which its halves are drawn: Ga and PH)", "what_changes": "the halogen X", "about": "These values are gathered from the members' own records, and the series may have further members that aren't given here. A pair of members is compared in the methods that have both. The methods disagree on it if two put it in opposite orders, each by more than any stated margin, and it's otherwise too close to tell if one is within that margin. Signs are counted likewise. A percentage is null where the mean size is within the margin. Agreement between methods doesn't show that they're right.", "quantities": [{"quantity": "the barrier from the lowest earlier minimum on the surface to the saddle, in eV", "methods_and_checks": ["Plane-wave PAW DFT on slabs in the DFT code, with no zero-point terms. A learned potential proposed the structures, r²SCAN+rVV10 converged them, and any other method is a single point on those. This sort of step hasn't been checked against measurements. Where 17 saddles from the same search were set against experiments, mostly for small molecules on silicon and metals, r²SCAN+rVV10's energy from the gas was off by 0.38 eV on average (70% of their mean size), and too low in 16. RPBE has no dispersion term, so can put a state that dispersion binds, as it does a large adsorbed molecule, far too high. The methods' agreement is therefore also counted without it."], "members": [{"member": "F", "note": "Its own record lists a doubt. Its path leads to F (on 1 Ga) + *PH–H, in a form 0.69 eV above the lowest product found in r²SCAN+rVV10. The barrier to that one wasn't calculated.", "r²SCAN+rVV10": 1.32, "HSE06-D3(BJ)": 1.38, "rev-vdW-DF2": 1.23, "RPBE": 1.16, "ωB97M-V": 1.39}, {"member": "Cl", "r²SCAN+rVV10": 0.94, "HSE06-D3(BJ)": 0.99, "rev-vdW-DF2": 0.88, "RPBE": 0.87, "ωB97M-V": 1.06}, {"member": "Br", "note": "No path was found."}], "agreement": {"margin": 0.03, "all methods but RPBE": {"on_each_member's_sign": {"agree": 2, "disagree": 0}, "on_each_pair's_order": {"agree": 1, "disagree": 0}}, "all methods": {"on_each_member's_sign": {"agree": 2, "disagree": 0}, "on_each_pair's_order": {"agree": 1, "disagree": 0}}, "HSE06-D3(BJ) against r²SCAN+rVV10": {"on_each_member's_sign": {"agree": 2, "disagree": 0}, "on_each_pair's_order": {"agree": 1, "disagree": 0}, "mean_difference": 0.055, "mean_absolute_difference_as_percent_of_the_mean_size": 4.9, "mean_absolute_difference_in_changes_between_members_as_percent_of_their_mean_size": 2.6}, "rev-vdW-DF2 against r²SCAN+rVV10": {"on_each_member's_sign": {"agree": 2, "disagree": 0}, "on_each_pair's_order": {"agree": 1, "disagree": 0}, "mean_difference": -0.075, "mean_absolute_difference_as_percent_of_the_mean_size": 6.6, "mean_absolute_difference_in_changes_between_members_as_percent_of_their_mean_size": 7.9}, "ωB97M-V against r²SCAN+rVV10": {"on_each_member's_sign": {"agree": 2, "disagree": 0}, "on_each_pair's_order": {"agree": 1, "disagree": 0}, "mean_difference": 0.095, "mean_absolute_difference_as_percent_of_the_mean_size": 8.4, "mean_absolute_difference_in_changes_between_members_as_percent_of_their_mean_size": 13.2}, "RPBE against r²SCAN+rVV10": {"on_each_member's_sign": {"agree": 2, "disagree": 0}, "on_each_pair's_order": {"agree": 1, "disagree": 0}, "mean_difference": -0.115, "mean_absolute_difference_as_percent_of_the_mean_size": 10.2, "mean_absolute_difference_in_changes_between_members_as_percent_of_their_mean_size": 23.7}}}, {"quantity": "the largest rise on the whole way from the reactants to the products, any desorption included, in eV", "methods_and_checks": ["Plane-wave PAW DFT on slabs in the DFT code, with no zero-point terms. A learned potential proposed the structures, r²SCAN+rVV10 converged them, and any other method is a single point on those. This sort of step hasn't been checked against measurements. Where 17 saddles from the same search were set against experiments, mostly for small molecules on silicon and metals, r²SCAN+rVV10's energy from the gas was off by 0.38 eV on average (70% of their mean size), and too low in 16. RPBE has no dispersion term, so can put a state that dispersion binds, as it does a large adsorbed molecule, far too high. The methods' agreement is therefore also counted without it."], "members": [{"member": "F", "note": "Its own record lists a doubt. Its path leads to F (on 1 Ga) + *PH–H, in a form 0.69 eV above the lowest product found in r²SCAN+rVV10. The barrier to that one wasn't calculated.", "r²SCAN+rVV10": 1.32, "HSE06-D3(BJ)": 1.38, "rev-vdW-DF2": 1.23, "RPBE": 1.16, "ωB97M-V": 1.39}, {"member": "Cl", "r²SCAN+rVV10": 0.94, "HSE06-D3(BJ)": 0.99, "rev-vdW-DF2": 0.88, "RPBE": 0.87, "ωB97M-V": 1.06}, {"member": "Br", "note": "No path was found."}], "agreement": {"margin": 0.03, "all methods but RPBE": {"on_each_member's_sign": {"agree": 2, "disagree": 0}, "on_each_pair's_order": {"agree": 1, "disagree": 0}}, "all methods": {"on_each_member's_sign": {"agree": 2, "disagree": 0}, "on_each_pair's_order": {"agree": 1, "disagree": 0}}, "HSE06-D3(BJ) against r²SCAN+rVV10": {"on_each_member's_sign": {"agree": 2, "disagree": 0}, "on_each_pair's_order": {"agree": 1, "disagree": 0}, "mean_difference": 0.055, "mean_absolute_difference_as_percent_of_the_mean_size": 4.9, "mean_absolute_difference_in_changes_between_members_as_percent_of_their_mean_size": 2.6}, "rev-vdW-DF2 against r²SCAN+rVV10": {"on_each_member's_sign": {"agree": 2, "disagree": 0}, "on_each_pair's_order": {"agree": 1, "disagree": 0}, "mean_difference": -0.075, "mean_absolute_difference_as_percent_of_the_mean_size": 6.6, "mean_absolute_difference_in_changes_between_members_as_percent_of_their_mean_size": 7.9}, "ωB97M-V against r²SCAN+rVV10": {"on_each_member's_sign": {"agree": 2, "disagree": 0}, "on_each_pair's_order": {"agree": 1, "disagree": 0}, "mean_difference": 0.095, "mean_absolute_difference_as_percent_of_the_mean_size": 8.4, "mean_absolute_difference_in_changes_between_members_as_percent_of_their_mean_size": 13.2}, "RPBE against r²SCAN+rVV10": {"on_each_member's_sign": {"agree": 2, "disagree": 0}, "on_each_pair's_order": {"agree": 1, "disagree": 0}, "mean_difference": -0.115, "mean_absolute_difference_as_percent_of_the_mean_size": 10.2, "mean_absolute_difference_in_changes_between_members_as_percent_of_their_mean_size": 23.7}}}, {"quantity": "the saddle's energy from the gas, in eV", "methods_and_checks": ["Plane-wave PAW DFT on slabs in the DFT code, with no zero-point terms. A learned potential proposed the structures, r²SCAN+rVV10 converged them, and any other method is a single point on those. This sort of step hasn't been checked against measurements. Where 17 saddles from the same search were set against experiments, mostly for small molecules on silicon and metals, r²SCAN+rVV10's energy from the gas was off by 0.38 eV on average (70% of their mean size), and too low in 16. RPBE has no dispersion term, so can put a state that dispersion binds, as it does a large adsorbed molecule, far too high. The methods' agreement is therefore also counted without it."], "members": [{"member": "F", "note": "Its own record lists a doubt. Its path leads to F (on 1 Ga) + *PH–H, in a form 0.69 eV above the lowest product found in r²SCAN+rVV10. The barrier to that one wasn't calculated.", "r²SCAN+rVV10": 0.25, "HSE06-D3(BJ)": 0.43, "rev-vdW-DF2": 0.31, "RPBE": 0.65, "ωB97M-V": 0.4}, {"member": "Cl", "r²SCAN+rVV10": 0.08, "HSE06-D3(BJ)": 0.15, "rev-vdW-DF2": 0.13, "RPBE": 0.62, "ωB97M-V": 0.37}, {"member": "Br", "note": "No path was found."}], "agreement": {"margin": 0.03, "all methods but RPBE": {"on_each_member's_sign": {"agree": 2, "disagree": 0}, "on_each_pair's_order": {"agree": 0, "disagree": 0, "too_close_to_tell": 1}}, "all methods": {"on_each_member's_sign": {"agree": 2, "disagree": 0}, "on_each_pair's_order": {"agree": 0, "disagree": 0, "too_close_to_tell": 1}}, "HSE06-D3(BJ) against r²SCAN+rVV10": {"on_each_member's_sign": {"agree": 2, "disagree": 0}, "on_each_pair's_order": {"agree": 1, "disagree": 0}, "mean_difference": 0.125, "mean_absolute_difference_as_percent_of_the_mean_size": 75.8, "mean_absolute_difference_in_changes_between_members_as_percent_of_their_mean_size": 64.7}, "rev-vdW-DF2 against r²SCAN+rVV10": {"on_each_member's_sign": {"agree": 2, "disagree": 0}, "on_each_pair's_order": {"agree": 1, "disagree": 0}, "mean_difference": 0.055, "mean_absolute_difference_as_percent_of_the_mean_size": 33.3, "mean_absolute_difference_in_changes_between_members_as_percent_of_their_mean_size": 5.9}, "ωB97M-V against r²SCAN+rVV10": {"on_each_member's_sign": {"agree": 2, "disagree": 0}, "on_each_pair's_order": {"agree": 0, "disagree": 0, "too_close_to_tell": 1}, "mean_difference": 0.22, "mean_absolute_difference_as_percent_of_the_mean_size": 133.3, "mean_absolute_difference_in_changes_between_members_as_percent_of_their_mean_size": 82.4}, "RPBE against r²SCAN+rVV10": {"on_each_member's_sign": {"agree": 2, "disagree": 0}, "on_each_pair's_order": {"agree": 0, "disagree": 0, "too_close_to_tell": 1}, "mean_difference": 0.47, "mean_absolute_difference_as_percent_of_the_mean_size": 284.8, "mean_absolute_difference_in_changes_between_members_as_percent_of_their_mean_size": 82.4}}}, {"quantity": "the adsorption energy, in eV", "methods_and_checks": ["Plane-wave PAW DFT on slabs in the DFT code, with no zero-point terms. A learned potential proposed the structures, r²SCAN+rVV10 converged them, and any other method is a single point on those. This sort of step hasn't been checked against measurements. Where 17 saddles from the same search were set against experiments, mostly for small molecules on silicon and metals, r²SCAN+rVV10's energy from the gas was off by 0.38 eV on average (70% of their mean size), and too low in 16. RPBE has no dispersion term, so can put a state that dispersion binds, as it does a large adsorbed molecule, far too high. The methods' agreement is therefore also counted without it."], "members": [{"member": "F", "note": "Its own record lists a doubt.", "r²SCAN+rVV10": -1.07, "HSE06-D3(BJ)": -0.95, "rev-vdW-DF2": -0.92, "RPBE": -0.51, "ωB97M-V": -1.0}, {"member": "Cl", "r²SCAN+rVV10": -0.85, "HSE06-D3(BJ)": -0.84, "rev-vdW-DF2": -0.75, "RPBE": -0.25, "ωB97M-V": -0.69}], "agreement": {"margin": 0.03, "all methods but RPBE": {"on_each_member's_sign": {"agree": 2, "disagree": 0}, "on_each_pair's_order": {"agree": 1, "disagree": 0}}, "all methods": {"on_each_member's_sign": {"agree": 2, "disagree": 0}, "on_each_pair's_order": {"agree": 1, "disagree": 0}}, "HSE06-D3(BJ) against r²SCAN+rVV10": {"on_each_member's_sign": {"agree": 2, "disagree": 0}, "on_each_pair's_order": {"agree": 1, "disagree": 0}, "mean_difference": 0.065, "mean_absolute_difference_as_percent_of_the_mean_size": 6.8, "mean_absolute_difference_in_changes_between_members_as_percent_of_their_mean_size": 50.0}, "rev-vdW-DF2 against r²SCAN+rVV10": {"on_each_member's_sign": {"agree": 2, "disagree": 0}, "on_each_pair's_order": {"agree": 1, "disagree": 0}, "mean_difference": 0.125, "mean_absolute_difference_as_percent_of_the_mean_size": 13.0, "mean_absolute_difference_in_changes_between_members_as_percent_of_their_mean_size": 22.7}, "ωB97M-V against r²SCAN+rVV10": {"on_each_member's_sign": {"agree": 2, "disagree": 0}, "on_each_pair's_order": {"agree": 1, "disagree": 0}, "mean_difference": 0.115, "mean_absolute_difference_as_percent_of_the_mean_size": 12.0, "mean_absolute_difference_in_changes_between_members_as_percent_of_their_mean_size": 40.9}, "RPBE against r²SCAN+rVV10": {"on_each_member's_sign": {"agree": 2, "disagree": 0}, "on_each_pair's_order": {"agree": 1, "disagree": 0}, "mean_difference": 0.58, "mean_absolute_difference_as_percent_of_the_mean_size": 60.4, "mean_absolute_difference_in_changes_between_members_as_percent_of_their_mean_size": 18.2}}}, {"quantity": "the reaction energy, in eV", "methods_and_checks": ["Plane-wave PAW DFT on slabs in the DFT code, with no zero-point terms. A learned potential proposed the structures, r²SCAN+rVV10 converged them, and any other method is a single point on those. This sort of step hasn't been checked against measurements. Where 17 saddles from the same search were set against experiments, mostly for small molecules on silicon and metals, r²SCAN+rVV10's energy from the gas was off by 0.38 eV on average (70% of their mean size), and too low in 16. RPBE has no dispersion term, so can put a state that dispersion binds, as it does a large adsorbed molecule, far too high. The methods' agreement is therefore also counted without it."], "members": [{"member": "F", "note": "Its own record lists a doubt. Its path ends as F (on 1 Ga) + *PH–H. It's to the lowest product found, which is at another bond or site than the path. The path's own is -0.04 eV in r²SCAN+rVV10. The lowest product also has Ga40–P55 parted, which its energy includes.", "r²SCAN+rVV10": -0.73, "HSE06-D3(BJ)": -0.42, "rev-vdW-DF2": -0.6, "RPBE": -0.32, "ωB97M-V": -0.7}, {"member": "Cl", "note": "Its path ends as Cl (on 1 Ga) + *PH–H.", "r²SCAN+rVV10": -0.56, "HSE06-D3(BJ)": -0.55, "rev-vdW-DF2": -0.45, "RPBE": -0.01, "ωB97M-V": -0.59}, {"member": "Br", "note": "Its own record lists a doubt. It ends as Br (on 1 Ga) + *PH–H.", "r²SCAN+rVV10": -0.7, "HSE06-D3(BJ)": -0.75, "rev-vdW-DF2": -0.59, "RPBE": -0.1, "ωB97M-V": -0.74}], "agreement": {"margin": 0.03, "all methods but RPBE": {"on_each_member's_sign": {"agree": 3, "disagree": 0}, "on_each_pair's_order": {"agree": 1, "disagree": 1, "too_close_to_tell": 1}}, "all methods": {"on_each_member's_sign": {"agree": 2, "disagree": 0, "too_close_to_tell": 1}, "on_each_pair's_order": {"agree": 1, "disagree": 2}}, "HSE06-D3(BJ) against r²SCAN+rVV10": {"on_each_member's_sign": {"agree": 3, "disagree": 0}, "on_each_pair's_order": {"agree": 1, "disagree": 1, "too_close_to_tell": 1}, "mean_difference": 0.09, "mean_absolute_difference_as_percent_of_the_mean_size": 18.6, "mean_absolute_difference_in_changes_between_members_as_percent_of_their_mean_size": 211.8}, "rev-vdW-DF2 against r²SCAN+rVV10": {"on_each_member's_sign": {"agree": 3, "disagree": 0}, "on_each_pair's_order": {"agree": 2, "disagree": 0, "too_close_to_tell": 1}, "mean_difference": 0.117, "mean_absolute_difference_as_percent_of_the_mean_size": 17.6, "mean_absolute_difference_in_changes_between_members_as_percent_of_their_mean_size": 11.8}, "ωB97M-V against r²SCAN+rVV10": {"on_each_member's_sign": {"agree": 3, "disagree": 0}, "on_each_pair's_order": {"agree": 2, "disagree": 0, "too_close_to_tell": 1}, "mean_difference": -0.0133, "mean_absolute_difference_as_percent_of_the_mean_size": 5.0, "mean_absolute_difference_in_changes_between_members_as_percent_of_their_mean_size": 41.2}, "RPBE against r²SCAN+rVV10": {"on_each_member's_sign": {"agree": 2, "disagree": 0, "too_close_to_tell": 1}, "on_each_pair's_order": {"agree": 2, "disagree": 0, "too_close_to_tell": 1}, "mean_difference": 0.52, "mean_absolute_difference_as_percent_of_the_mean_size": 78.4, "mean_absolute_difference_in_changes_between_members_as_percent_of_their_mean_size": 111.8}}}]}